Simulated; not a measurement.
{"material": "amorphous SiO₂/largely crystalline HfO₂ with an oxide layer of 75% Al and 25% Zr", "family": "dipole layers between amorphous silica and largely crystalline hafnia", "design": {"dopant": "Al", "codopant": "Zr", "share": 25}, "added_cations_1e14_per_cm2": {"Al": 5.44, "Zr": 1.81}, "method": "Learned potentials made this structure. NEP89 quenched the two films, and PET-MAD relaxed them, and then, with every mass set to 25 u, melted the middle of the stack at 5000 K, held it at 3200 K for 4.5 ps, cooled it to 1400 K in 9 ps and then to 100 K, and relaxed it. r²SCAN at 500 eV (PAW, Γ point, dipole correction) then relaxed it for up to 12 steps, towards 0.12 eV/Å. Atoms tagged 0 stayed where the potentials put them, and those tagged 2 moved as one body. The undoped stacks' and crystalline oxides' values were calculated beforehand in the DFT code, with the same PAW files. A threshold shift is the vacuum step of a blank, which is the same stack with a layer of HfO₂, less this stack's.", "check_against_measurements": "This method missed its check: for six elements, differences between mean shifts were 0.32 V off, where 0.25 was allowed and predicting no change gives 0.44. That supports a large change's direction, and not its size. The other quantities are unchecked. Measured with Al alone, in other stacks: +40 mV for each 10¹⁴/cm² (Suarez-Segovia et al., IEEE Electron Device Letters), and +0.12 V for 0.56 nm of its oxide (Zheng et al., IEEE Transactions on Electron Devices, 2022). No measured shift was compared for Zr.", "limits": "There is no silicon channel, gate metal or fixed charge, and the layer was put at the interface by hand. The potentials have no explicit long-range electrostatics. PET-MAD's energies favour large dipoles more than r²SCAN's do, so it probably exaggerates differences between layers. The slab's free faces can set its gap. The melt's height is fixed by an assumed volume for each oxide, which the added thickness mostly repeats.", "note": "This is one small glass. Its step scatters from glass to glass by 0.6 to 1.2 V, depending on the layer, so only the mean of many is a prediction. A state's shares are as the DFT code divides it among the atoms, and another division would give other shares.", "zero_of_the_shifts": "The blank only adds HfO₂ to HfO₂, which should shift nothing, yet its vacuum step lies 0.26 ± 0.05 V from that of the stack with no layer, for an unknown cause. So the zero of these shifts is unsure by about that much, and those from the blank were mostly more negative than the measured ones.", "threshold_shift_of_all_cells_V": {"mean": 0.137, "standard_error": 0.077, "cells": 126, "mean_from_the_stack_with_no_layer": 0.397}, "r2SCAN": {"vacuum_step_hafnia_less_silica_eV": -1.946, "slab_gap_eV": 4.36, "highest_filled_state_shares": {"Si": 0.02, "O": 0.96, "Hf": 0.0, "Zr": 0.01, "Al": 0.01}, "lowest_empty_state_shares": {"Si": 0.0, "O": 0.4, "Hf": 0.6, "Zr": 0.0, "Al": 0.0}, "threshold_shift_V": 0.706, "largest_force_left_eV_per_angstrom": 0.092, "dopants": {"Al": {"effective_coordination_number": 4.01, "oxygen_bond_angstrom": 1.771, "share_of_its_oxygens_on_Si": 0.48, "share_of_its_oxygens_on_Hf": 0.57}, "Zr": {"effective_coordination_number": 4.92, "oxygen_bond_angstrom": 2.07, "share_of_its_oxygens_on_Si": 0.5, "share_of_its_oxygens_on_Hf": 0.5}}, "Si_O_Si_bridges": 39, "oxygens_on_one_Si": 18, "O_O_bonds": 0}, "structure_from_the_learned_potentials": {"cell_angstrom": [10.5, 10.5, 29.0], "elements": "Si Si O O O O Si Si O Si Si Si O O Si O O O O O Si Si Si O Si Si O O Si Si O Si O O O O O Si Si O O O O O O O O O O O Si O Si O O O Si O O O Si O O O O O O O O Si Si O O O O O Hf Hf Hf O O O Hf O O O O O Hf O Hf O Hf O O O O Hf O O Hf O Hf Hf Hf O O Hf Hf O Hf O O O O O Hf O O O O O Hf Hf Hf O Hf O Hf O O O O O O Hf O O O O O Hf O Hf O Zr O Zr O O O O O O Al Al Al O O O O O Al Al Al", "tags": "111011101000100000101010100111110001000011100110010010100101111001100101112111111212122221212121122212221112112222121112212121122211112222221121111111111111111111111", "positions_angstrom": [[1.67, 0.632, 12.428], [8.087, 1.111, 9.41], [1.838, 5.66, 9.747], [2.651, 1.291, 7.443], [3.362, 8.282, 14.009], [7.867, 6.579, 12.715], [3.863, 7.752, 12.488], [8.625, 1.405, 6.333], [4.682, 2.688, 15.662], [2.862, 2.906, 7.373], [1.826, 6.92, 8.726], [10.411, 3.842, 6.284], [2.92, 6.472, 12.247], [6.499, 3.457, 7.607], [7.624, 4.631, 7.651], [4.256, 3.054, 6.452], [7.015, 5.874, 6.827], [8.949, 10.359, 5.911], [5.429, 7.41, 12.332], [7.37, 8.236, 5.785], [6.62, 9.521, 14.39], [3.783, 0.12, 7.48], [2.245, 4.109, 10.04], [3.461, 9.398, 6.449], [7.014, 7.792, 12.082], [7.291, 8.768, 8.991], [8.755, 1.414, 7.976], [8.241, 5.218, 16.488], [10.305, 2.378, 10.943], [7.74, 3.838, 10.459], [6.61, 4.377, 14.574], [7.917, 4.016, 15.511], [2.096, 7.242, 5.58], [6.136, 8.044, 8.101], [7.091, 1.838, 5.847], [8.898, 3.958, 14.163], [9.135, 4.276, 7.196], [0.604, 6.722, 6.067], [6.324, 7.329, 6.638], [3.176, 3.6, 8.832], [2.787, 1.124, 13.516], [7.279, 9.169, 12.938], [7.23, 2.377, 9.933], [7.843, 4.937, 9.214], [9.776, 2.42, 5.701], [7.344, 8.074, 10.482], [1.699, 8.362, 9.526], [1.421, 3.504, 6.866], [3.222, 7.095, 7.903], [9.226, 3.581, 11.15], [3.409, 7.758, 6.425], [8.639, 8.682, 8.032], [0.899, 6.57, 15.941], [4.869, 7.239, 5.916], [3.575, 8.842, 11.346], [10.0, 7.893, 5.802], [8.78, 8.806, 6.384], [2.068, 0.318, 10.852], [7.026, 10.352, 9.239], [6.84, 4.282, 11.687], [2.948, 4.927, 12.748], [8.989, 0.335, 17.583], [0.972, 3.082, 10.06], [5.224, 0.85, 7.256], [3.758, 9.966, 8.941], [1.482, 4.456, 13.275], [3.133, 4.036, 11.392], [0.204, 5.249, 5.447], [0.657, 6.54, 7.685], [2.738, 9.497, 10.135], [5.748, 2.313, 6.735], [9.449, 1.1, 10.356], [3.536, 1.054, 17.729], [6.246, 2.486, 19.945], [7.929, 2.493, 23.548], [7.655, 10.102, 15.517], [7.138, 6.127, 17.871], [4.898, 4.278, 19.454], [4.743, 7.815, 19.491], [5.3, 5.775, 16.444], [3.71, 9.688, 19.554], [2.679, 5.998, 23.542], [9.982, 7.643, 19.254], [10.37, 2.496, 23.491], [8.899, 2.552, 19.074], [7.931, 5.992, 23.543], [2.672, 9.497, 23.545], [10.324, 7.749, 21.534], [9.075, 7.745, 23.121], [1.011, 0.87, 17.827], [6.488, 9.493, 22.02], [0.927, 2.392, 19.884], [9.076, 0.742, 23.123], [0.938, 4.242, 18.088], [7.602, 4.24, 21.731], [7.803, 2.606, 16.365], [5.924, 7.924, 17.805], [3.822, 0.744, 23.121], [5.074, 0.743, 21.536], [7.604, 0.741, 21.735], [2.272, 2.64, 18.242], [5.075, 7.742, 21.534], [3.822, 7.746, 23.118], [3.825, 4.245, 23.122], [10.105, 0.629, 19.329], [3.692, 6.003, 19.757], [1.729, 10.023, 15.751], [1.239, 5.998, 22.015], [7.447, 9.509, 18.197], [6.178, 6.122, 19.791], [6.489, 5.992, 22.02], [7.603, 7.744, 21.733], [5.074, 4.244, 21.538], [10.326, 0.744, 21.535], [0.915, 9.372, 19.466], [10.371, 5.997, 23.488], [2.282, 5.902, 18.287], [3.236, 7.765, 18.027], [3.707, 2.546, 19.738], [2.352, 7.748, 21.726], [2.354, 0.748, 21.729], [0.907, 6.087, 19.894], [6.488, 2.49, 22.021], [10.044, 4.202, 19.484], [1.236, 9.498, 22.015], [8.856, 5.779, 19.254], [4.906, 0.872, 19.417], [10.367, 9.498, 23.49], [1.239, 2.496, 22.017], [2.677, 2.497, 23.546], [0.578, 7.096, 17.517], [8.879, 9.48, 19.683], [8.46, 7.785, 17.85], [1.763, 2.516, 15.93], [5.113, 9.493, 23.488], [9.076, 4.242, 23.118], [5.119, 2.493, 23.494], [5.121, 5.997, 23.494], [7.924, 9.494, 23.553], [2.353, 4.246, 21.731], [6.463, 4.124, 18.148], [0.458, 3.529, 14.585], [10.325, 4.242, 21.532], [2.553, 9.734, 17.875], [4.087, 9.562, 16.441], [3.976, 0.951, 15.204], [6.209, 9.49, 19.868], [4.415, 7.601, 15.982], [0.28, 5.109, 15.664], [4.019, 4.828, 13.922], [5.49, 0.179, 14.235], [6.026, 8.139, 14.992], [3.48, 4.263, 17.926], [6.439, 0.9, 18.032], [7.56, 4.929, 13.097], [8.524, 1.004, 16.003], [4.95, 4.381, 15.304], [0.529, 1.87, 12.342], [0.587, 7.653, 14.84], [2.522, 6.332, 16.143], [9.978, 1.531, 15.187], [1.015, 9.789, 13.008], [7.24, 2.525, 18.336], [1.647, 8.899, 14.319], [0.871, 1.0, 16.052]]}, "structure_after_r2SCAN": {"cell_angstrom": [10.5, 10.5, 29.0], "elements": "Si Si O O O O Si Si O Si Si Si O O Si O O O O O Si Si Si O Si Si O O Si Si O Si O O O O O Si Si O O O O O O O O O O O Si O Si O O O Si O O O Si O O O O O O O O Si Si O O O O O Hf Hf Hf O O O Hf O O O O O Hf O Hf O Hf O O O O Hf O O Hf O Hf Hf Hf O O Hf Hf O Hf O O O O O Hf O O O O O Hf Hf Hf O Hf O Hf O O O O O O Hf O O O O O Hf O Hf O Zr O Zr O O O O O O Al Al Al O O O O O Al Al Al", "tags": "111011101000100000101010100111110001000011100110010010100101111001100101112111111212122221212121122212221112112222121112212121122211112222221121111111111111111111111", "positions_angstrom": [[1.567, 0.664, 12.292], [8.068, 1.114, 9.397], [1.814, 5.655, 9.726], [2.651, 1.291, 7.443], [3.18, 8.279, 13.86], [7.76, 6.62, 12.697], [3.771, 7.792, 12.361], [8.625, 1.405, 6.333], [4.533, 2.751, 15.499], [2.862, 2.906, 7.373], [1.826, 6.92, 8.726], [10.411, 3.842, 6.284], [2.852, 6.518, 12.04], [6.499, 3.457, 7.607], [7.624, 4.631, 7.651], [4.256, 3.054, 6.452], [7.015, 5.874, 6.827], [8.949, 10.359, 5.911], [5.336, 7.453, 12.192], [7.37, 8.236, 5.785], [6.439, 9.537, 14.255], [3.783, 0.12, 7.48], [2.207, 4.107, 10.001], [3.461, 9.398, 6.449], [6.935, 7.82, 12.02], [7.291, 8.768, 8.991], [8.755, 1.414, 7.976], [8.121, 5.22, 16.332], [10.243, 2.431, 10.881], [7.676, 3.838, 10.424], [6.45, 4.443, 14.452], [7.768, 4.038, 15.344], [2.096, 7.242, 5.58], [6.136, 8.044, 8.101], [7.091, 1.838, 5.847], [8.719, 3.964, 13.986], [9.135, 4.276, 7.196], [0.604, 6.722, 6.067], [6.324, 7.329, 6.638], [3.176, 3.6, 8.832], [2.691, 1.1, 13.376], [7.181, 9.219, 12.843], [7.196, 2.371, 9.908], [7.843, 4.937, 9.214], [9.776, 2.42, 5.701], [7.349, 8.06, 10.453], [1.667, 8.371, 9.502], [1.421, 3.504, 6.866], [3.222, 7.095, 7.903], [9.158, 3.608, 11.132], [3.409, 7.758, 6.425], [8.639, 8.682, 8.032], [0.678, 6.568, 15.663], [4.869, 7.239, 5.916], [3.487, 8.972, 11.33], [10.0, 7.893, 5.802], [8.78, 8.806, 6.384], [1.959, 0.386, 10.716], [7.026, 10.352, 9.239], [6.719, 4.306, 11.596], [2.841, 5.005, 12.628], [8.797, 0.396, 17.345], [0.907, 3.116, 9.989], [5.224, 0.85, 7.256], [3.758, 9.966, 8.941], [1.359, 4.563, 13.109], [3.084, 4.018, 11.358], [0.204, 5.249, 5.447], [0.657, 6.54, 7.685], [2.669, 9.547, 10.074], [5.748, 2.313, 6.735], [9.42, 1.12, 10.349], [3.318, 1.094, 17.427], [6.012, 2.53, 19.657], [7.685, 2.547, 23.253], [7.439, 10.069, 15.443], [6.926, 6.184, 17.613], [4.67, 4.324, 19.152], [4.516, 7.873, 19.206], [5.127, 5.844, 16.297], [3.487, 9.742, 19.281], [2.435, 6.052, 23.246], [9.749, 7.69, 18.967], [10.126, 2.55, 23.195], [8.672, 2.604, 18.824], [7.687, 6.046, 23.248], [2.428, 9.551, 23.25], [10.08, 7.803, 21.239], [8.831, 7.799, 22.825], [0.798, 0.922, 17.561], [6.244, 9.547, 21.725], [0.701, 2.449, 19.602], [8.832, 0.796, 22.827], [0.717, 4.278, 17.813], [7.358, 4.294, 21.436], [7.618, 2.62, 16.16], [5.705, 7.998, 17.545], [3.578, 0.798, 22.826], [4.831, 0.797, 21.241], [7.36, 0.795, 21.439], [2.047, 2.685, 17.956], [4.831, 7.796, 21.238], [3.579, 7.8, 22.822], [3.581, 4.299, 22.827], [9.887, 0.682, 19.058], [3.474, 6.043, 19.469], [1.475, 9.978, 15.556], [0.995, 6.052, 21.719], [7.239, 9.559, 17.902], [5.954, 6.173, 19.505], [6.245, 6.046, 21.724], [7.359, 7.798, 21.437], [4.831, 4.297, 21.242], [10.082, 0.798, 21.24], [0.702, 9.423, 19.2], [10.128, 6.051, 23.192], [2.056, 5.939, 18.015], [3.0, 7.809, 17.768], [3.479, 2.587, 19.44], [2.109, 7.802, 21.431], [2.11, 0.801, 21.434], [0.682, 6.135, 19.607], [6.244, 2.544, 21.726], [9.81, 4.258, 19.192], [0.992, 9.552, 21.72], [8.636, 5.85, 19.021], [4.681, 0.913, 19.122], [10.123, 9.552, 23.195], [0.995, 2.55, 21.722], [2.434, 2.551, 23.251], [0.344, 7.122, 17.227], [8.66, 9.525, 19.407], [8.244, 7.831, 17.563], [1.568, 2.502, 15.644], [4.87, 9.547, 23.193], [8.832, 4.296, 22.823], [4.876, 2.547, 23.199], [4.877, 6.051, 23.198], [7.68, 9.547, 23.258], [2.11, 4.3, 21.436], [6.264, 4.16, 17.885], [0.295, 3.527, 14.303], [10.081, 4.296, 21.237], [2.311, 9.768, 17.625], [3.884, 9.594, 16.213], [3.842, 1.002, 15.063], [5.982, 9.548, 19.581], [4.19, 7.636, 15.766], [0.103, 5.086, 15.422], [3.88, 4.986, 13.834], [5.359, 0.227, 14.088], [5.819, 8.148, 14.788], [3.259, 4.305, 17.626], [6.22, 0.951, 17.753], [7.414, 4.974, 12.995], [8.321, 1.024, 15.772], [4.797, 4.439, 15.181], [0.478, 1.96, 12.29], [0.372, 7.625, 14.534], [2.305, 6.369, 15.893], [9.76, 1.516, 14.931], [0.852, 9.837, 12.82], [7.026, 2.563, 18.075], [1.448, 8.889, 14.103], [0.659, 0.993, 15.782]]}, "run_times": ["melt and quench of 2 cells with the learned potential PET-MAD, 64 runs (165 atoms): 2,112 to 6,407 s each on 4 vCPUs (AMD EPYC, Intel Xeon).", "r²SCAN relaxation, 128 runs (165 atoms): 99 to 1,020 s each on 16 vCPUs (AMD EPYC, Intel Xeon).", "HSE06 single point, 3 runs (165 atoms): 383 to 416 s each on 16 vCPUs (AMD EPYC)."]}